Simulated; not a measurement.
{"formula": "Tl2SbF5", "space_group": "Cmcm", "property": "orbital make-up of the electronic states", "method": {"name": "r²SCAN+rVV10, with Löwdin's projections of the states", "program": "our DFT code", "known_error": "In our tests on 61 crystals, our DFT code and VASP agreed within 0.05 eV on a centre and 1 point on a share nine times in ten, but another choice of orbitals often changes a share by 10 to 60% of itself, and typically moves a centre by 0.1 eV, or by 0.3 for an early metal's d and 0.7 for a metal's p."}, "notes": ["Our DFT code projects the states on free atoms' orbitals, made orthogonal by Löwdin's method, and our own script averages over energy, so counts and shares are approximate.", "A shell's centre is the mean energy of the middle 80% of its filled states, over all its element's atoms, and its marks are the means around their 10% and 90% points. Its count includes its share of the bonds, so a formally empty shell has one too.", "What a shell has below the lowest energy that is counted, as in the 2s bands of N, O and F, is left out, so its count can be short.", "Energies are from the valence-band top, and states are counted down to −12 eV, or −17 for Tl 6s and Sb 5s. A shell may have gaps between its marks, so its centre is a mean and needn't be a level. Weight in a distant band can pull a mark far out, and the centre too.", "The shares of the highest filled and the lowest empty state are means over any states that are degenerate with them. Those within 0.3 eV can differ, since a flatter band nearby can outweigh that state.", "The rest of the states lies in shells that aren't named, such as most elements' outer s, or in no orbital, as between the atoms.", "These states are calculated without spin–orbit coupling, which would split Sb 5p and Tl 6p.", "The remaining notes are on the crystal's structure and ground state.", "Without spin–orbit coupling, the gap in r²SCAN+rVV10 of a halide of Tl or Pb is typically about 10% too narrow.", "With spin–orbit coupling a gap in r²SCAN+rVV10 is usually too narrow, so it needn't be nearer the real one than the gap without."], "structure": {"cell": {"a": 6.388, "b": 13.407, "c": 6.68}, "sites": [["Tl", "4c", 0, 0.0623, 0.25], ["Tl", "4c", 0, 0.7449, 0.25], ["Sb", "4c", 0, 0.4111, 0.25], ["F", "4c", 0, 0.2639, 0.25], ["F", "16h", 0.2294, 0.38, 0.0359]], "relaxed_in": "r²SCAN+rVV10", "starting_structure": "a calculated one from the Materials Project"}, "values": {"filled_shells": {"Tl 6s": {"electrons_per_atom": 1.9, "centre_eV": -2.41, "lower_mark_eV": -5.3, "upper_mark_eV": -0.9}, "Tl 6p": {"electrons_per_atom": 0.5, "centre_eV": -3.75, "lower_mark_eV": -5.5, "upper_mark_eV": -1.3}, "Sb 5s": {"electrons_per_atom": 1.5, "centre_eV": -5.59, "lower_mark_eV": -8.8, "upper_mark_eV": -0.3}, "Sb 5p": {"electrons_per_atom": 1.3, "centre_eV": -4.02, "lower_mark_eV": -5.6, "upper_mark_eV": -0.3}, "F 2p": {"electrons_per_atom": 5.6, "centre_eV": -3.63, "lower_mark_eV": -5.6, "upper_mark_eV": -2.0}}, "shares_within_0.3_eV_of_the_valence_band_top_percent": {"F 2p": 45, "Sb 5s": 23, "Sb 5p": 15, "Tl 6s": 13, "Tl 6p": 2, "the rest": 1}, "shares_within_0.3_eV_of_the_conduction_band_bottom_percent": {"Tl 6p": 58, "Sb 5p": 23, "F 2p": 8, "the rest": 11}, "shares_of_the_highest_filled_state_percent": {"F 2p": 44, "Sb 5s": 24, "Sb 5p": 16, "Tl 6s": 13, "Tl 6p": 2, "the rest": 1}, "shares_of_the_lowest_empty_state_percent": {"Tl 6p": 59, "Sb 5p": 22, "F 2p": 8, "the rest": 12}}, "ground_state": {"method": "r²SCAN+rVV10", "program": "our DFT code", "energy_above_hull_meV_per_atom": 0, "magnetic_order": "none"}, "run_times": {"this_property": ["Our DFT code, r²SCAN+rVV10 single point with density of states (16 atoms, 100 k-points, 900-point k-mesh for the density of states): 63 s on 16 vCPUs (Intel Xeon)."]}}